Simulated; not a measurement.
{"formula": "Nb4AlC2Sb", "space_group": "P-6m2", "property": "relaxed structure and formation energy", "method": {"name": "r²SCAN", "program": "dft", "known_error": "On alloys and other crystals with few anions or none in our tests, it missed measured formation enthalpies by 0.05 eV per atom and volumes by 1.5% on average. Its competing phases and elements may have used any of our builds. Put on one zero, their energies agreed within 0.13 meV per atom in nine of ten, but about one magnetic run in fifty ended in another state."}, "notes": ["A learned potential took the relaxation's first steps, and DFT finished it. No distortion of lower symmetry was looked for, except any that an order of spins or orbitals brings, so the crystal may be unstable against one.", "The values with spin–orbit coupling rest on a further run, with no atom moved. All the others leave it out.", "The hull is built from a list of measured and predicted phases of these elements, in the same method. Most of those were relaxed by a learned potential and then loosely by DFT, which in a few left the potential's cell as it was.", "In our tests the cohesive energies of 22 transition metals missed by 0.4 eV per atom on average, and a compound carries its elements' errors in proportion.", "The states at the Fermi level are averaged over about 0.1 eV.", "A label such as Nb1 counts that element's sites, in the structure's order.", "Our list of phases has no other structure of this formula, so none was compared."], "values": {"formation_energy_eV_per_atom": -0.501, "energy_above_hull_meV_per_atom": 69, "cohesive_energy_eV_per_atom": 6.39, "band_gap_eV": 0.0, "states_at_fermi_level_per_eV_per_atom": 0.3, "unenhanced_sommerfeld_coefficient_mJ_per_K2_per_mol_of_atoms": 0.71, "density_g_per_cm3": 7.41, "volume_Å3_per_atom": 15.26, "magnetic_order": "none", "formation_energy_with_spin_orbit_eV_per_atom": -0.502, "band_gap_with_spin_orbit_eV": 0.0, "states_at_fermi_level_with_spin_orbit_per_eV_per_atom": 0.3, "dimensions_of_bonding": 3, "is_polar": false, "nearest_neighbours_Å": {"Nb–C": 2.2, "Nb–Al": 2.87, "Nb–Sb": 2.89}, "neighbours": {"Nb1": "3 C at 2.21 Å, 3 Sb at 2.89 Å and 9 Nb (3 at 2.99 and 6 at 3.24 Å)", "Nb2": "3 C at 2.20 Å, 3 Al at 2.87 Å and 9 Nb (3 at 2.99 and 6 at 3.24 Å)", "Al": "6 Nb at 2.87 Å and 6 Al at 3.24 Å [anticuboctahedron]", "C": "6 Nb (3 at 2.20 and 3 at 2.21 Å) [CNb₆ octahedron, angles 85 to 95°]", "Sb": "6 Nb at 2.89 Å and 6 Sb at 3.24 Å [anticuboctahedron]"}, "lowest_mixture_of_other_formulas": [{"formula": "Nb6C5", "space_group": "P3_112", "share_of_atoms": 0.55, "formation_energy_eV_per_atom": -0.702, "structure_is_by_analogy": true}, {"formula": "Nb5Sb4", "space_group": "I4/m", "share_of_atoms": 0.273, "formation_energy_eV_per_atom": -0.367, "structure_is_from": "the Materials Project"}, {"formula": "NbAl3", "space_group": "I4/mmm", "share_of_atoms": 0.164, "formation_energy_eV_per_atom": -0.481, "structure_is_from": "the Materials Project"}, {"formula": "Nb4AlSb2", "space_group": "I4/mcm", "share_of_atoms": 0.013, "formation_energy_eV_per_atom": -0.403, "structure_is_by_analogy": true}], "energy_above_that_mixture_meV_per_atom": 69}, "structure": {"cell": {"a": 3.239, "c": 13.434}, "sites": [["Nb", "2g", 0, 0, 0.336], ["Nb", "2h", "1/3", "2/3", 0.162], ["Al", "1a", 0, 0, 0], ["C", "2i", "2/3", "1/3", 0.2489], ["Sb", "1d", "1/3", "2/3", 0.5]], "relaxed_in": "r²SCAN", "before_relaxation": {"source": "a calculated one from the Open Quantum Materials Database", "space_group": "P-6m2", "cell": {"a": 3.25, "c": 13.524}, "sites": [["Nb", "2g", 0, 0, 0.3354], ["Nb", "2h", "1/3", "2/3", 0.1614], ["Al", "1a", 0, 0, 0], ["C", "2i", "2/3", "1/3", 0.2483], ["Sb", "1d", "1/3", "2/3", 0.5]]}}, "notes_on_the_results": {"notes": ["Through its 3 C, each Nb shares edges with 3 Nb, and corners with 9 Nb (Nb–C–Nb 94 to 180°). That count leaves out Al and Sb.", "The formation energy is relative to bcc Nb, fcc Al, graphite and rhombohedral Sb.", "No lower state came from starting with parallel or opposed spins."]}, "run_times": {"relaxation_and_ground_state": ["The learned potential PET-MAD, first guess at the structure, which DFT may not use (8 atoms): 9 s on 4 vCPUs (AMD EPYC).", "r²SCAN single point, 10 runs: from 10 s (8 atoms, 363 k-points, light settings) to 58 s (16 atoms, 242 k-points, spin-polarised, light settings) on 4 vCPUs (Intel Xeon), summing to 3.8 min.", "r²SCAN single point, 2 runs (16 atoms, 288 k-points, spin-polarised, light settings): 22 to 36 s each on 16 vCPUs (Intel Xeon).", "r²SCAN relaxation (8 atoms, 432 k-points, 5 steps): 23 s on 4 vCPUs (Intel Xeon).", "r²SCAN single point with band energies (8 atoms, 432 k-points, bands at 150 k-points): 41 s on 4 vCPUs (Intel Xeon).", "r²SCAN single point with density of states (8 atoms, 243 k-points, 1,944-point k-mesh for the density of states): 32 s on 4 vCPUs (Intel Xeon).", "r²SCAN+SOC single point with density of states (8 atoms, 243 k-points, 1,944-point k-mesh for the density of states): 10 s on 16 vCPUs (AMD EPYC).", "Together these used 40 vCPU-minutes."]}}